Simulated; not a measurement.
{"formula": "SmMgPd", "space_group": "P-62m", "property": "surface energy and work function", "of": {"face": "(1 0 -1 0)", "termination": "Sm, with Pd at 0.54 Å beneath it as cut"}, "method": {"name": "r²SCAN on a slab", "program": "our DFT code", "known_error": "In our r²SCAN tests, work functions were 0.2 eV too low on average and up to 0.7 (37 faces of 16 crystals), and five elements' mean surface energies within 21% of measurement; compounds' are untested."}, "notes": ["The surface stress is rough: in our test on one face of a metal, it went from 0.8 to 1.9 N/m with the mesh and the thickness.", "The cut breaks 13.1 Sm–Mg (3.30 Å), 13.1 Sm–Pd (3.04 Å) and 6.5 Mg–Pd (2.95 Å) bonds per nm², for the two new faces together.", "The slab is bare and stoichiometric. A learned potential (PET-OMat) chose its cut and starting positions, from which r²SCAN relaxed it. A reconstruction may have been missed, and no other thickness was tried.", "The remaining notes are on the crystal's structure and ground state.", "Sm is calculated as trivalent, with its 4f electrons held in the core, so their moment and levels are left out. Its PAW file is pslibrary's, regenerated with an added f projector that was set by agreement with VASP."], "structure": {"cell": {"a": 7.595, "c": 4.025}, "sites": [["Sm", "3f", 0.4153, 0, 0], ["Mg", "3g", 0.7604, 0, 0.5], ["Pd", "1a", 0, 0, 0], ["Pd", "2d", "1/3", "2/3", 0.5]], "relaxed_in": "r²SCAN", "starting_structure": "a calculated one from the Materials Project", "slab": {"atoms": 18, "thickness_A": 13.2, "surface_cell": {"a": 4.02, "b": 7.6, "gamma": 90.0}}}, "values": {"surface_energy_J_per_m2": 1.17, "work_function_eV": 2.99, "tensile_surface_stress_averaged_over_directions_N_per_m": 0.4, "outer_atoms_move_out_from_slab_middle_A": {"Sm": -0.2}}, "ground_state": {"method": "r²SCAN", "program": "our DFT code", "energy_above_hull_meV_per_atom": 0, "magnetic_order_without_4f_moments": "none"}, "run_times": {"this_property": ["The learned potential PET-OMat, first guess at the structure, which DFT may not use (9 atoms): 9 s on 4 vCPUs (Intel Xeon).", "The learned potential PET-OMat, screening and relaxations of candidate slabs, 3 runs (at most 112 atoms): from 24 s (1 face) to 3.0 min (10 faces) on 16 vCPUs (AMD EPYC), summing to 4.0 min.", "Our DFT code, r²SCAN relaxation in a fixed cell, 4 runs (cell with vacuum, 4 steps): from 28 s (18 atoms, 45 k-points) to 3.1 min (54 atoms, 18 k-points) on 16 vCPUs (AMD EPYC), summing to 4.6 min.", "Our DFT code, r²SCAN single point, 5 runs: from 35 s (18 atoms, 112 k-points, cell with vacuum) to 3.4 min (54 atoms, 42 k-points, cell with vacuum) on 16 vCPUs (AMD EPYC), summing to 6.8 min.", "Our DFT code, r²SCAN single point, 3 runs (9 atoms): from 43 s (1,088 k-points) to 2.4 min (1,260 k-points) on 4 vCPUs (AMD EPYC), summing to 5.4 min.", "Together these used 4.5 vCPU-hours.", "These runs were for 4 cuts of its faces together."]}}